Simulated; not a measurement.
{"formula": "MoSe2", "space_group": "P6_3/mmc", "property": "the electronic and static permittivities, Born charges and optical vibrations at Γ", "method": {"name": "the dielectric response, starting from the crystal as relaxed in B3LYP", "program": "our DFT code", "run_in": "B3LYP", "by_quantity": ["birefringence: B3LYP, of the electrons alone, at long wavelengths; in size", "refractive index: B3LYP, of the electrons alone, at long wavelengths"], "in_general": "Perturbation theory gives the electronic permittivity and, except in most magnets, the Born charges. Where it can't take the ground state's functional, another stands in. Harmonic vibrations give the ions' part. Against measurements, r²SCAN's electronic permittivity was typically 5% off (HSE06's 2%), at worst 31% high or 66% low, and the top frequency 3%. Across 120 crystals, r²SCAN's static permittivity was typically 4% off below 20, and 21% above. Our DFT code gives the electrons' response and force constants. A repeat uses VASP. Our own scripts take slopes where runs give only forces or Berry phases, impose symmetry and sum rules, find the modes, and apply Gonze and Lee's formulas.", "caveats": ["Our DFT code calculated the response to a field and the vibrations at Γ by perturbation theory in B3LYP, for the relaxed crystal. The force constants come from a coarser k-mesh than usual, and are corrected by the change that r²SCAN shows between the two. The field's k-mesh was a little too coarse. So the response is corrected by two thirds of the change that r²SCAN shows from that mesh to a converged one, since HSE06's electronic permittivity changed by about that share in our tests."]}, "caution": "Some of these results are doubtful; see the notes after them.", "values": {"electronic_permittivity": 8.1, "static_permittivity": 8.3, "refractive_index": 2.847, "birefringence": 1.822, "lowest_optical_vibration_at_Γ_in_cm⁻¹": 0, "highest_vibration_at_Γ_without_the_longitudinal_shift_in_cm⁻¹": 349, "highest_vibration_at_Γ_with_the_longitudinal_shift_in_cm⁻¹": 349}, "structure": {"cell": {"a": 3.36, "c": 19.748}, "sites": [["Mo", "2c", "1/3", "2/3", 0.25], ["Se", "4f", "1/3", "2/3", 0.6663]], "relaxed_in": "B3LYP", "starting_structure": "a calculated one from the Materials Project"}, "notes_on_the_results": {"notes": ["Our DFT code calculated the response to a field and the vibrations at Γ by perturbation theory in B3LYP, for the relaxed crystal. The force constants come from a coarser k-mesh than usual, and are corrected by the change that r²SCAN shows between the two. The field's k-mesh was a little too coarse. So the response is corrected by two thirds of the change that r²SCAN shows from that mesh to a converged one, since HSE06's electronic permittivity changed by about that share in our tests. Uncorrected, its mean is 8.02.", "Electronic permittivity ε∞, with the ions held: 11.03 in the plane of a and b and 2.25 along c, with a mean of 8.10. Well below the gap and above the vibrations, the mean gives a refractive index of 2.847, and the birefringence is 1.822, with the lower index for a field along c.", "Born charges in e, as means over directions: Mo −1.19 (principal values −1.68, −1.68 and −0.21), Se +0.59 (principal values +0.10, +0.84 and +0.84).", "Static permittivity, with the ions free and the cell held: 11.3 in the plane of a and b and 2.25 along c, with a mean of 8.31. Of the 0.20 that the ions add to the mean, 0.20 comes from the vibration at 281 cm⁻¹ (kinetic energy 62% Mo and 38% Se). No mean frequency of the polar vibrations is given, since the lowest vibration came out imaginary.", "Optical vibrations at Γ, without the longitudinal shift, in cm⁻¹: 0 (×2), 2, 165 (×2), 165 (×2), 241, 241, 281* (×2), 281 (×2), 349*, 349. Those marked * are infrared-active. The lowest one's kinetic energy is 62% Se and 38% Mo, and the highest one's 62% Mo and 38% Se. With the field that a long polar wave brings, the highest frequency in any direction is 349 cm⁻¹.", "The lowest frequency is too near zero to tell whether the crystal would distort, since for such a vibration a real one under 20 cm⁻¹ can't be told from an imaginary one."], "on_the_method": {"caveats": ["No mean frequency of the polar vibrations is given, since the lowest vibration came out imaginary.", "The lowest frequency is too near zero to tell whether the crystal would distort, since for such a vibration a real one under 20 cm⁻¹ can't be told from an imaginary one.", "Its layers, chains or molecules are all but unbound in this functional, so its volume probably depends on where the relaxation stopped."]}}, "run_times": {"this_calculation": ["Our DFT code, B3LYP DFPT Γ-point phonons with their ground state (6 atoms, 98 k-points): 2.9 min on 32 vCPUs (AMD EPYC).", "Our DFT code, r²SCAN DFPT Γ-point phonons with their ground state, 2 runs (6 atoms): 47 s (162 k-points) and 79 s (98 k-points) on 16 vCPUs (Intel Xeon).", "Our DFT code, B3LYP single point (6 atoms, 98 k-points): 24 s on 16 vCPUs (Intel Xeon).", "Our DFT code, B3LYP DFPT permittivity and Born charges with their ground state (6 atoms, 98 k-points): 3.5 min on 32 vCPUs (AMD EPYC).", "Our DFT code, r²SCAN DFPT permittivity and Born charges with their ground state (6 atoms, 98 k-points): 2.8 min on 4 vCPUs (Intel Xeon).", "Our DFT code, r²SCAN DFPT permittivity and Born charges with their ground state (6 atoms, 162 k-points, 200-point k-mesh for the field's response in a reduced basis): 67 s on 16 vCPUs (Intel Xeon).", "Together these used 4.5 vCPU-hours."]}}